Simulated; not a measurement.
{"formula": "Rb3NaAu2Bi2", "space_group": "Pm", "property": "spin–orbit splittings at the band edges", "method": {"name": "r²SCAN with spin–orbit coupling", "program": "dft", "known_error": "In our tests on 11 semiconductors with no atom heavier than tellurium, r²SCAN's split-off energies were typically 5% under the measured ones (in Carrier and Wei, arXiv:cond-mat/0403409), while its gaps are usually too narrow, and its spin splittings have had only one test against measurement (Sakano et al., arXiv:1205.3005)."}, "notes": ["The bands, and so the gap, were made self-consistent with spin–orbit coupling, with no atom moved.", "Coordinates of k are in the reciprocal axes of the conventional cell.", "The remaining notes are on the crystal's structure and ground state.", "The ground state's two gaps alone don't show whether spin–orbit coupling has inverted the bands.", "Without spin–orbit coupling, the gap in r²SCAN+rVV10 of a compound of Pb, Bi or Po can be far wider than the real one, as it is in PbTe and Bi₂Te₃.", "With spin–orbit coupling a gap in r²SCAN+rVV10 is usually too narrow, unless the bands are inverted, so it needn't be nearer the real one than the gap without."], "caution": "Some of these results are doubtful; see the notes after them.", "values": {"r²SCAN_gap_without_the_coupling_eV": 0.9, "r²SCAN_gap_with_the_coupling_eV": 0.65, "valence_top_at": "near k = (0.12, 0.49, 0.32)", "conduction_bottom_at": "near k = (0, 0.03, 0)", "valence_spin_splitting_meV": 140, "valence_spin_splitting_coefficient_α_eV_Å": 0.8, "conduction_spin_splitting_meV": 70, "conduction_spin_splitting_coefficient_α_eV_Å": 1.2}, "structure": {"cell": {"a": 6.323, "b": 6.681, "c": 7.028, "beta": 108.37}, "sites": [["Rb", "1a", 0, 0, 0], ["Rb", "1a", 0.3696, 0, 0.6883], ["Rb", "1b", 0.0425, 0.5, 0.2869], ["Na", "1b", 0.6837, 0.5, 0.6044], ["Au", "2c", 0.5142, 0.2611, 0.1653], ["Bi", "1a", 0.7803, 0, 0.435], ["Bi", "1b", 0.2753, 0.5, 0.8515]], "relaxed_in": "r²SCAN+rVV10", "starting_structure": "a calculated one from the Open Quantum Materials Database"}, "ground_state": {"method": "r²SCAN+rVV10", "program": "dft", "energy_above_hull_meV_per_atom": 24, "magnetic_order": "none"}, "notes_on_the_results": {"notes": ["In so narrow a gap the coupling may have inverted the bands, which this calculation doesn't check.", "Without the coupling, neither edge is a threefold level that lies clear of the other bands, so no split-off energy is given.", "Spins at the valence edge: the band's two branches lie 145 meV apart. The edge lies 0.179 Å⁻¹ from the zone-boundary point k = (0, 0.5, 0.5), where time reversal makes them meet, and 74 meV higher than the band there. Near that point they part by 2αk, with a linear coefficient α of 0.80 eV Å across [1 0 0] and next to nothing along it. The edge's offset is partly in a direction with less splitting, and parts the levels only as 0.127 Å⁻¹ would at the largest α. The spins turn the opposite way to k as k goes round the point, in Dresselhaus's pattern. Their component along any one axis makes up at most 79% of their squared length, with each direction of k weighted by its splitting squared. But the spin–orbit field that splits the branches keeps less to one axis than the spins do, since they follow it more fully along some axes than along others. The field's share, which is the largest α² over the sum of α² along α's three principal axes, is 52%, and counts as the overall share. Rashba's pattern makes up 10% of the spins' squared length, with the same weights.", "Spins at the conduction edge: the band's two branches lie 70 meV apart. The edge lies 0.029 Å⁻¹ from Γ, where time reversal makes them meet, and 18 meV lower than the band there. Near Γ they part by 2αk, with a linear coefficient α of 1.21 eV Å along [0 1 0], 0.53 roughly along [3 0 1], and next to nothing at right angles to both. The spins mix Rashba's pattern with Dresselhaus's. Their component along any one axis makes up at most 84% of their squared length, with each direction of k weighted by its splitting squared. Rashba's pattern makes up 84% of the spins' squared length, with the same weights."]}, "run_times": {"this_property": ["r²SCAN single point, 2 runs (8 atoms): 21 s (36 k-points) and 52 s (150 k-points) on 4 vCPUs (Intel Xeon).", "r²SCAN single point with band energies (8 atoms, 80 k-points, bands at 163 k-points): 16 s on 16 vCPUs (Intel Xeon).", "r²SCAN single point with band energies, 2 runs (8 atoms, 80 k-points): 27 s (bands at 15 k-points) and 35 s (bands at 45 k-points) on 4 vCPUs (Intel Xeon).", "r²SCAN+SOC single point with band energies (8 atoms, 60 k-points, with a search for the band edges over many further k-points): 88 s on 16 vCPUs (Intel Xeon).", "Together these used 37 vCPU-minutes."]}}